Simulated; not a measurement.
{"formula": "Nb5Ge3", "space_group": "I4/mcm", "property": "relaxed structure and ground state", "method": {"name": "LDA", "program": "dft", "in_general": "The crystal is relaxed with density functional theory in a plane-wave PAW code, using LDA, the local density approximation, with spin. DFT starts from a learned potential's guess (PET-MAD or PET-OMat) where that lies near the starting structure, and from the starting structure too where the guess goes far. A few collinear magnetic orders are tried wherever a moment survives, and the relaxation keeps the starting symmetry unless such an order lowers it. All this is at 0 K, for perfectly ordered crystals, without zero-point energy, spin–orbit coupling, a Hubbard U or long-range dispersion forces.", "caveats": ["Its PAW files were made for PBE, and in tests two programs' LDA formation energies typically differed by 0.01 eV per atom, and by 0.02 in oxides."]}, "values": {"volume_Å3_per_atom": 15.98, "density_g_per_cm3": 8.86, "formation_energy_eV_per_atom": -0.548, "band_gap_eV": 0.0, "magnetic_order": "none"}, "structure": {"cell": {"a": 10.053, "c": 5.061}, "sites": [["Nb", "4b", 0, 0.5, 0.25], ["Nb", "16k", 0.0762, 0.2222, 0], ["Ge", "4a", 0, 0, 0.25], ["Ge", "8h", 0.1654, 0.6654, 0]], "relaxed_in": "LDA", "starting_structure": "a calculated one from the Materials Project", "before_relaxation": {"space_group": "I4/mcm", "cell": {"a": 10.213, "c": 5.162}, "sites": [["Nb", "4b", 0, 0.5, 0.25], ["Nb", "16k", 0.0757, 0.2223, 0], ["Ge", "4a", 0, 0, 0.25], ["Ge", "8h", 0.1652, 0.6652, 0]]}}, "notes_on_the_results": {"notes": ["Relaxed Nb₅Ge₃: space group I4/mcm, 16 atoms in the primitive cell, 15.98 Å³ per atom, 8.86 g/cm³", "Neighbours: Nb1 has 10 Nb (2 at 2.53 and 8 at 3.16 Å) and 4 Ge at 2.67 Å. Nb2 has 6 Ge (1 at 2.66, 3 at 2.68 and 2 at 2.91 Å) and 9 Nb at 2.87 to 3.34 Å. Ge1 has 2 Ge at 2.53 Å and 8 Nb at 2.68 Å. Ge2 has 10 Nb at 2.66 to 2.91 Å.", "Formation energy: −0.548 eV per atom, from bcc Nb (space group Im-3m) and Ge (space group Fd-3m).", "Magnetism: no moments. No lower state came from starting with parallel spins.", "Band gap (LDA): none, so it is a metal. The density of states at the Fermi level, averaged over about 0.1 eV, is 0.46 per eV per atom."]}, "run_times": {"this_calculation": ["LDA single point, 5 runs (16 atoms): from 7 s (45 k-points, spin-polarised) to 16 s (360 k-points) on 4 vCPUs (AMD EPYC), summing to 55 s.", "LDA relaxation (16 atoms, 160 k-points, 5 steps): 6 s on 16 vCPUs (AMD EPYC).", "LDA single point with band energies (16 atoms, 160 k-points, bands at 129 k-points): 13 s on 16 vCPUs (AMD EPYC).", "Together these used 8.7 vCPU-minutes."]}}